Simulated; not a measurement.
{"formula": "Cs2NpPu2Se6", "space_group": "C2/m", "property": "effective masses", "method": {"name": "r²SCAN+rVV10 without spin–orbit coupling or phonons, as the bare bands' conductivity masses, averaged over each edge's carriers at 300 K", "program": "The DFT code and BoltzTraP2 26.3.1"}, "notes": ["A carrier's mass is the harmonic mean over directions.", "The distance to the next band is the least at one k-point, among the states within 0.1 eV of the edge.", "A density-of-states mass is that of one band with both spins which would hold as many carriers.", "The moments are held in their order, which a real crystal may have lost at 300 K. Another order, even of nearly the same energy, can halve or double a heavy mass.", "Values are capped at 50 mₑ. A heavier mass is only rough, and the interpolation's noise can make it far too light.", "In reality an actinide's 5f bands are much changed by spin–orbit coupling and by correlation, which are left out, so the figures for any edge that is made of them are only a rough guide.", "Coordinates of k are in the reciprocal axes of the conventional cell.", "The remaining notes are on the crystal's structure and ground state.", "A partly filled 5f shell has several states in r²SCAN, and a calculation can end in one that is up to 0.1 eV per atom above the lowest, with another gap and another ranking of the magnetic orders.", "The ground state's moments on neptunium and plutonium are the spins alone, without the orbital moments that spin–orbit coupling brings. The real moments on neptunium and plutonium, and their order, may be quite different, or they may vanish.", "r²SCAN puts the filled 5f levels of neptunium and plutonium too high and the empty ones too low, so the real gap may be much wider than r²SCAN's.", "r²SCAN+rVV10 can choose the wrong magnetic order, or give one to a crystal that really has none."], "caution": "Some of these results are doubtful; see the notes after them.", "structure": {"cell": {"a": 7.389, "b": 12.668, "c": 8.783, "beta": 106.47}, "sites": [["Cs", "4g", 0, 0.1691, 0], ["Np", "2c", 0, 0, 0.5], ["Pu", "4h", 0, 0.3334, 0.5], ["Se", "4i", 0.262, 0, 0.3173], ["Se", "8j", 0.2253, 0.1629, 0.6838]], "relaxed_in": "r²SCAN+rVV10", "starting_structure": "a calculated one from the Alexandria database"}, "values": {"electron_mass_mₑ": 7.7, "electron_masses_by_direction_mₑ": {"along b": 4.0, "along a": 7.2, "normal to the ab plane": "over 50"}, "electron_density_of_states_mass_mₑ": 8.9, "effective_density_of_conduction_states_at_300_K_per_cm3": 6.6e+20, "conduction_bottom_at": "Γ", "distance_to_the_next_conduction_band_of_its_spin_eV": 0.01, "distance_to_the_conduction_bottom_of_the_other_spin_eV": 0.96, "hole_mass_mₑ": 32, "hole_masses_by_direction_mₑ": {"at 2° from a": 20, "along b": 24, "at 2° from the normal to the ab plane": "over 50"}, "hole_density_of_states_mass_mₑ": 14, "effective_density_of_valence_states_at_300_K_per_cm3": 1.3e+21, "valence_top_at": "Γ", "distance_to_the_next_valence_band_of_its_spin_eV": 0.0, "distance_to_the_valence_top_of_the_other_spin_eV": 1.2}, "ground_state": {"method": "r²SCAN+rVV10", "program": "dft", "energy_above_hull_meV_per_atom": 1, "magnetic_order": "ferromagnetic", "kind_of_order_is_decided_in_this_method": false}, "notes_on_the_results": {"notes": ["Electrons, whose edge lies at Γ: 4.00 mₑ along b, 7.21 along a and 320 normal to the ab plane, with a harmonic mean of 7.66. Their density-of-states mass, that of one band with both spins which would hold as many carriers as all their valleys do, is 8.86 mₑ. At the edge's own wavevector, the next band of its spin lies 0.11 eV higher. Among the states within 0.1 eV of the edge, that vertical distance falls to about 0.01 eV. The other spin's edge lies about 0.96 eV higher.", "Holes, whose edge lies at Γ: 19.5 mₑ at 2° from a, 24.3 along b and 410 at 2° from the normal to the ab plane, with a harmonic mean of 31.6. Their density-of-states mass, that of one band with both spins which would hold as many carriers as all their valleys do, is 13.7 mₑ. At the edge's own wavevector, the next band of its spin lies 0.09 eV lower. Among the states within 0.1 eV of the edge, that vertical distance falls to zero. The other spin's edge lies about 1.20 eV lower.", "HSE06 puts the conduction bottom at zone-boundary point k = (0, 1, 0), so the electrons' masses may differ from these.", "The gap of these bands, 0.59 eV, is well under HSE06's, 1.76, so their edges may be other states than the real ones, or have other shapes.", "The remaining notes are on the crystal's structure and ground state.", "The magnetic order is undecided, since the states that were compared may fill their orbitals differently."], "on_the_method": {"known_error": "We have no test on magnets or on bands as narrow as its electrons' and holes', whose masses depend strongly on the functional, and whose real carriers often hop as small polarons."}}, "run_times": {"this_property": ["r²SCAN+rVV10 single point with band energies, 6 runs (11 atoms, 100 k-points, spin-polarised): from 2.7 min (bands at 42 k-points) to 4.7 min (bands at 320 k-points) on 16 vCPUs (Intel Xeon), summing to 23 min.", "BoltzTraP2, band interpolation and Boltzmann transport (11 atoms, 13 bands, 617 irreducible k-points): 38 s on 4 vCPUs (Intel Xeon).", "Together these used 6.1 vCPU-hours."]}}